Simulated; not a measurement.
{"formula": "Li6TeO6", "space_group": "R-3", "property": "spin–orbit splittings at the band edges", "method": {"name": "r²SCAN with spin–orbit coupling", "program": "dft", "known_error": "In our tests on 11 semiconductors with no atom heavier than tellurium, r²SCAN's split-off energies were typically 5% under the measured ones (in Carrier and Wei, arXiv:cond-mat/0403409), while its gaps are usually too narrow, and its spin splittings have had only one test against measurement (Sakano et al., arXiv:1205.3005)."}, "notes": ["The bands, and so the gap, were made self-consistent with spin–orbit coupling, with no atom moved.", "The crystal has an inversion, which with time reversal keeps every level twofold, so no band's spins are split.", "Coordinates of k are in the reciprocal axes of the conventional cell.", "The remaining notes are on the crystal's structure and ground state.", "The gap in r²SCAN is typically 20 to 30% too narrow, by our tests."], "caution": "The crystal's structure or ground state is in some doubt; see the notes after the results.", "structure": {"cell": {"a": 7.889, "c": 6.96}, "sites": [["Li", "18f", 0.0272, 0.2685, 0.6731], ["Te", "3a", 0, 0, 0], ["O", "18f", 0.0642, 0.225, 0.1592]], "relaxed_in": "r²SCAN", "starting_structure": "a measured one from the Crystallography Open Database"}, "values": {"r²SCAN_gap_without_the_coupling_eV": 3.9, "r²SCAN_gap_with_the_coupling_eV": 3.9, "valence_top_at": "near k = (0.74, −0.06, 0.15)", "conduction_bottom_at": "Γ", "valence_spin_splitting_meV": 0, "valence_spin_splitting_coefficient_α_eV_Å": 0, "conduction_spin_splitting_meV": 0, "conduction_spin_splitting_coefficient_α_eV_Å": 0}, "ground_state": {"method": "r²SCAN", "program": "dft", "energy_above_hull_meV_per_atom": 0, "magnetic_order": "none"}, "notes_on_the_results": {"notes": ["Without the coupling, neither edge is a threefold level that lies clear of the other bands, so no split-off energy is given.", "The remaining notes are on the crystal's structure and ground state.", "Learned potentials relaxed some other structures of this formula and put them higher, and DFT didn't calculate them, so one may still be lower."]}, "run_times": {"this_property": ["r²SCAN+SOC single point with band energies (13 atoms, 100 k-points, with a search for the band edges over many further k-points): 15 s on 16 vCPUs (AMD EPYC)."]}}